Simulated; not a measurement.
{"formula": "LaCoBN", "space_group": "P4/nmm", "property": "Bader charges", "method": {"name": "r²SCAN, with Bader's analysis of the density", "program": "our DFT code", "known_error": "In our tests on over 100 crystals, our DFT code's and VASP's mean charges of an element differed by 0.01 e in the median, and by about 0.3 e at most, in perchlorates, where our DFT code's match a calculation with all the electrons."}, "notes": ["A Bader charge is not an oxidation state: in a salt it's usually smaller, and in an alloy it also counts how the atoms share the space.", "Our own script averages the atoms' charges, and gives any maximum of the density on a bond between two like atoms of a non-metal or metalloid to those atoms.", "Electrons between the atoms, as in an electride, count as an atom's unless the density has a maximum there.", "The remaining notes are on the crystal's structure and ground state.", "r²SCAN puts the magnetic metals Cr, Fe and Co too low in energy beside many of their compounds, so this crystal's energy above the hull may be too high."], "values": {"mean_charges_e": {"La": 1.73, "Co": -0.17, "B": 0.41, "N": -1.98}, "mean_basin_volumes_Å3": {"La": 18.4, "Co": 11.8, "B": 6.6, "N": 14.2}}, "structure": {"origin_choice": 2, "cell": {"a": 3.722, "c": 7.367}, "sites": [["La", "2c", 0.25, 0.25, 0.3173], ["Co", "2a", 0.75, 0.25, 0], ["B", "2c", 0.25, 0.25, 0.8673], ["N", "2c", 0.25, 0.25, 0.6654]], "relaxed_in": "r²SCAN", "starting_structure": "a calculated one, made by putting other elements into a structure from the Materials Project or the Crystallography Open Database and relaxing it with the learned potential PET-OMat"}, "ground_state": {"method": "r²SCAN", "program": "our DFT code", "energy_above_hull_meV_per_atom": 21, "magnetic_order": "none"}, "run_times": {"this_property": ["Our DFT code, r²SCAN single point with Bader charges (8 atoms, 968 k-points): 24 s on 4 vCPUs (AMD EPYC)."]}}